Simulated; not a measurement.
{"formula": "KNaWBr6", "space_group": "P-31c", "property": "refractive index and optical absorption", "method": {"name": "r²SCAN+U+rVV10 by independent particles, moved to HSE06's gap, without excitons, local fields, phonons or spin–orbit coupling", "program": "dft", "known_error": "We have no test on magnets, and in our tests on 54 other crystals with direct gaps over 1.2 eV, it missed the refractive index measured below the gap by 3% on average."}, "notes": ["In a magnet one shift for all transitions is crude, and those within an ion's own shell, which colour many such crystals, are missing. If p, d or f levels of W form a band edge, spin–orbit coupling mixes them, which can brighten a weak or forbidden transition, though not one that parity forbids.", "Spin–orbit coupling, which is left out, may change the gap and this spectrum.", "The onsets share the error of HSE06's gap. In our one test on a magnet of a 4d or 5d metal HSE06's gap was about 2 eV wider than the measured one, and in 44 magnetic insulators of 3d metals it missed by 0.7 eV on average.", "The remaining notes are on the crystal's structure and ground state.", "The magnetic orders were compared without spin–orbit coupling, which is strong on W, and can change which is lowest.", "r²SCAN+U+rVV10 can choose the wrong magnetic order, or give one to a crystal that really has none."], "caution": "The crystal's structure or ground state is in some doubt; see the notes after the results.", "structure": {"cell": {"a": 7.217, "c": 13.125}, "sites": [["K", "2b", 0, 0, 0], ["Na", "2c", "1/3", "2/3", 0.25], ["W", "2d", "2/3", "1/3", 0.25], ["Br", "12i", 0.0385, 0.3851, 0.6367]], "relaxed_in": "r²SCAN+U+rVV10 (U = 3 eV on W)", "starting_structure": "a calculated one from the Alexandria database"}, "values": {"refractive_index_at_long_wavelengths": 1.97, "electronic_permittivity": 3.89, "refractive_index_at_589_nm": 2.06, "refractive_index_at_589_nm_by_polarisation": {"across c": 2.11, "along c": 1.97}, "birefringence_at_long_wavelengths": 0.002, "birefringence_at_589_nm": 0.137, "abbe_number": null, "onset_of_direct_absorption_at_1_per_μm_eV": 1.38, "onset_above_band_gap_eV": 0.26, "onset_of_direct_absorption_at_10_per_μm_eV": 3.43, "direct_absorption_at_589_nm_per_μm": 3.4, "efficiency_of_an_ideal_solar_cell_0.5_μm_thick_by_direct_absorption_percent": 21.9}, "ground_state": {"method": "r²SCAN+U+rVV10", "program": "dft", "energy_above_hull_meV_per_atom": 42, "magnetic_order": "ferromagnetic", "kind_of_order_is_decided_in_this_method": false}, "notes_on_the_results": {"notes": ["Every transition is moved down by 0.24 eV, which makes the least direct gap 1.26 eV, as in HSE06. The band gap in HSE06 is 1.12 eV, and without phonons nothing is absorbed between the two.", "The transition across r²SCAN+U+rVV10's least direct gap, at Γ, is weak: its Kane energy 2|p|²/m is 0.06 eV, as a mean over polarisations (0.09 across c and 0.00 along c). That is summed over the 2 transitions within about 0.03 eV of the lowest. The first transition at that point whose mean Kane energy is 1 eV or more lies 1.03 eV higher.", "The polarisations' onsets lie close together: their spread, from where one reaches 1 per μm to where all do, is 0.02 eV.", "Up to 8 eV, the mean ε₂, smoothed by 0.1 eV, has 6 peaks, of which the lowest in energy and the most prominent are 0.47 at 1.5 eV, 1.3 at 2.5 eV, 3.4 at 4.7 eV and 4.2 at 6.3 eV.", "Light of 589 nm lies above the direct gap, so the index there is the real part of a complex one, which we haven't tested and which can change fast with the wavelength. The mean index doesn't rise from 656 nm to 486, where it is 2.11 and 1.98, so it has no Abbe number.", "Sunlight (AM1.5G) offers 43.8 mA/cm² above the band gap of 1.12 eV, of which a film 500 nm thick on a mirror, with no reflection at its front, absorbs 29.2 by direct transitions. With only the radiative loss of a perfect absorber with that gap, a film's efficiency would be 21.9%.", "The remaining notes are on the crystal's structure and ground state.", "The magnetic order is undecided, since the lowest states are too close to rank with confidence. The spins lie 7.2 Å or more apart and hardly couple, so they would be paramagnetic at all but the lowest temperatures.", "The gap depends on the order: in r²SCAN+U+rVV10 and on the same k-points, another state, with opposed spins and no net moment, has a gap that is 0.23 eV wider.", "The gap in r²SCAN+U+rVV10 may be too narrow, but a U on Mo or W can also open a gap in a crystal that is really a metal."]}, "run_times": {"this_property": ["HSE06 single point with band energies (18 atoms, 18 k-points, bands at 2 k-points, spin-polarised): 60 s on 16 vCPUs (Intel Xeon).", "HSE06 single point with band energies (18 atoms, 18 k-points, bands at 2 k-points, spin-polarised): 55 s on 32 vCPUs (Intel Xeon).", "PBEsol+U single point, 2 runs (18 atoms, 2×2×2 k-mesh, spin-polarised): 14 to 20 s each on 4 vCPUs (Intel Xeon).", "PBEsol+U search for the lowest filling of the orbitals (18 atoms, 2×2×2 k-mesh, spin-polarised, light settings): 61 s on 4 vCPUs (Intel Xeon).", "r²SCAN+U+rVV10 single point with independent-particle optics (18 atoms, 108 k-points, 188 bands, k·p interpolation between the k-points, spin-polarised): 1.8 min on 16 vCPUs (Intel Xeon).", "r²SCAN+U+rVV10 single point with independent-particle optics (18 atoms, 108 k-points, 1 k-point for the optics, 46 empty bands, spin-polarised): 60 s on 16 vCPUs (Intel Xeon).", "Together these used 96 vCPU-minutes."]}}